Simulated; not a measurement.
{"formula": "Be2PN3", "space_group": "Cmc2_1", "property": "point defect", "of": {"defect": "interstitial Be"}, "method": {"name": "DD-RSH-CAM supercell at one k-point, with the atoms held where r²SCAN left them after a search in PBEsol, and corrected for its size", "program": "VASP 6.6.1, with our DFT code for the band gap and the permittivities, and pydefect 0.10.1 for the correction"}, "notes": ["Charges from +2 to −4 were calculated, in a supercell of 96 atoms whose images lie 9.7 Å apart. There, at one mean-value k-point, away from Γ, VASP relaxed 24 defect structures with PBEsol, and then, with r²SCAN, the best at each charge that the defect held. A relaxation stops, often at its first step in the second functional, once it is predicted to gain under 4 meV more in the first or 8 meV in the second, and that gain is counted. One that runs out of steps may have up to 50 meV left. The size correction (after Kumagai and Oba) uses a static permittivity of 8.3 to 9.4 by axis.", "Only its likeliest places were calculated, so a lower one may have been missed. Only the nearest neighbours are listed, so longer bonds may be left out.", "The remaining notes are on the crystal's structure and ground state.", "The gap in r²SCAN is typically 20 to 30% too narrow, by our tests."], "caution": "Some of these results are doubtful; see the notes after them.", "values": {"host_band_gap_eV": 7.32, "stable_charges": [2, 0, -2, -4], "further_charges_may_be_stable": true, "transition_levels": [{"charges": "+2/0", "above_valence_band_eV": 4.79, "below_conduction_band_eV": 2.53}, {"charges": "0/-2", "above_valence_band_eV": 6.27, "below_conduction_band_eV": 1.05}, {"charges": "-2/-4", "above_valence_band_eV": 6.81, "below_conduction_band_eV": 0.51}]}, "structure": {"cell": {"a": 8.428, "b": 4.873, "c": 4.564}, "sites": [["Be", "8b", 0.1714, 0.1613, 0], ["P", "4a", 0, 0.3236, 0.484], ["N", "4a", 0, 0.3509, 0.8554], ["N", "8b", 0.16, 0.1733, 0.3794]], "relaxed_in": "r²SCAN", "starting_structure": "a calculated one, made by putting other elements into a structure from the Materials Project or the Crystallography Open Database and relaxing it with the learned potential PET-OMat"}, "ground_state": {"method": "r²SCAN", "program": "our DFT code", "energy_above_hull_meV_per_atom": 0, "magnetic_order": "none"}, "notes_on_the_results": {"notes": ["VASP then ran DD-RSH-CAM on nine of the defect's structures and on the perfect cell, with the atoms held. Those are the states that were stable in r²SCAN or might become so, and the hybrid hasn't tested any other charge. The valence-band top is the perfect cell's highest level, moved by r²SCAN's step from its k-point to the true top, and the gap of 7.3 eV is DD-RSH-CAM's by our DFT code. DD-RSH-CAM's share of exact exchange falls from 100% at short range to 23% at long range, which is the inverse of the crystal's electronic permittivity, and is half way between at 0.3 Å.", "As the Fermi level rises through the gap, the defect's charge goes from +2 to 0, then −2, then −4. (+2/0) lies 4.79 eV above the valence-band top and 2.53 eV below the conduction-band bottom. It takes more than one electron at once (negative U), and there the charge +1 lies 0.57 eV higher. (0/−2) lies 6.27 eV above the valence-band top and 1.05 eV below the conduction-band bottom. It takes more than one electron at once, but there the charge −1 lies 0.06 eV higher, so near that a negative U isn't shown. (−2/−4) lies 6.81 eV above the valence-band top and 0.51 eV below the conduction-band bottom. It takes more than one electron at once (negative U), and there the charge −3 lies 0.24 eV higher.", "At a charge of +2, it has 3 N at 1.57 to 1.90 Å, and one Be atom has moved 0.9 Å away from it. At a charge of 0, it has 3 N at 1.57 to 1.78 Å, and one N atom has moved 0.8 Å off its site. At a charge of −2, it has 1 N at 1.51 Å, and one N atom has moved 0.9 Å off its site. At a charge of −4, it has 3 N at 1.62 to 1.70 Å, and one N atom has moved 1.0 Å off its site.", "At a charge of −2 or −4 the defect has more electrons than its kind usually holds. The extra electrons may be trapped on the host's atoms beside it, and no run shows whether they would be lower if trapped far away. At charges of −2 and −4, besides the usual starting structures, one of the structures began with this Be in the void that it takes at a charge of 0, and two in other voids that were used for the positive charges. In r²SCAN the best structure at −2 and −4 came from such a starting structure. Each new best structure was then relaxed at the charges beside its own too, and that led to the best at −3. At −2, −3 and −4, r²SCAN relaxed more than one structure, and the first was kept unless another lay over 0.05 eV lower, both with and without the size correction. At −2 the hybrid was also run on a structure that r²SCAN puts close to its best, and took the lower by its own energies, which needn't be r²SCAN's choice.", "In the study in r²SCAN, the last electron at a charge of −4 is bound hardly more deeply, if at all, than one that traps itself in the perfect crystal, which gains perhaps 0.21 eV with its self-interaction avoided. So it may belong or pass to the host, and that charge may not be stable."], "on_the_method": {"known_error": "This sort of defect wasn't checked systematically, but donors' levels deeper than 0.1 eV were 0.4 eV from measured ones on average, and anion vacancies' 0.2 eV."}}, "run_times": {"this_property": ["Our DFT code, r²SCAN DFPT permittivity and Born charges with their ground state (12 atoms, 90 k-points, further k-points of its own for the field's response): 6 s on 16 vCPUs (AMD EPYC).", "Our DFT code, RPA@r²SCAN dielectric matrix at one q-point with its ground state (12 atoms, 6 k-points, 841 empty bands, 150 eV screening cutoff): 24 s on 4 vCPUs (Intel Xeon).", "Our DFT code, DD-RSH-CAM single point (12 atoms, 64 k-points): 21 s on 16 vCPUs (Intel Xeon).", "Our DFT code, DD-RSH-CAM's screened stand-in single point with band energies (12 atoms, 64 k-points, bands at 4 k-points): 24 s on 16 vCPUs (Intel Xeon).", "Our DFT code, r²SCAN single point (12 atoms, 90 k-points): 3 s on 4 vCPUs (AMD EPYC 9R45).", "Our DFT code, HSE06 single point with band energies (12 atoms, 64 k-points, bands at 4 k-points): 15 s on 16 vCPUs (AMD EPYC).", "Our DFT code, r²SCAN single point with band energies (12 atoms, 216 k-points, bands at 4 k-points): 4 s on 4 vCPUs (AMD EPYC 9R45).", "Our DFT code, r²SCAN DFPT Γ-point phonons, permittivity and Born charges with their ground state (12 atoms, 90 k-points, further k-points of its own for the field's response): 14 s on 16 vCPUs (AMD EPYC).", "pydefect, finite-size charge corrections, 41 runs: 2 to 5 s each on 4 vCPUs, summing to 1.7 min.", "Its runs, timed or not, include those on the perfect crystal, and the semilocal search for the defect's structures."]}}